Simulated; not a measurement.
{"formula": "Tl3Sm2TbS6", "space_group": "C2/m", "property": "refractive index and optical absorption", "method": {"name": "r²SCAN+rVV10 by independent particles, moved to HSE06's gap, without excitons, local fields, phonons or spin–orbit coupling", "program": "our DFT code", "known_error": "We have no test with 4f electrons held in the core, and in our tests on 54 other crystals with direct gaps over 1.2 eV, it missed the refractive index measured below the gap by 3% on average."}, "notes": ["If p, d or f levels of Tl form a band edge, spin–orbit coupling mixes them, which can brighten a weak or forbidden transition, though not one that parity forbids, and can shrink the spread between polarisations. The 4f electrons of Sm and Tb are held in the core, so every transition from or to them is missing, and the real crystal can absorb light below these onsets.", "The onsets share the error of HSE06's gap. In our tests on six semiconductors with 4f electrons in the core, HSE06's gap was narrower than the measured one, mostly an edge of absorption, by 0.35 eV on average and by up to 0.6.", "Coordinates of k are in the reciprocal axes of the conventional cell.", "The remaining notes are on the crystal's structure and ground state.", "Sm and Tb are calculated as trivalent, with their 4f electrons held in the core, so those moments and levels are left out. Their PAW files are pslibrary's, regenerated with an added f projector that was set by agreement with VASP.", "Sm's empty 4f level may really lie below the conduction band, and narrow the gap.", "The gap in r²SCAN+rVV10 is typically 20 to 30% too narrow, by our tests.", "The ground state's values with spin–orbit coupling are our DFT code's without it, plus the changes that VASP finds in r²SCAN, since our DFT code can't add it with our PAW files that hold 4f electrons in the core."], "caution": "Some of these results are doubtful; see the notes after them.", "values": {"refractive_index_at_long_wavelengths": 2.59, "electronic_permittivity": 6.72, "refractive_index_at_589_nm": 2.78, "refractive_index_at_589_nm_by_polarisation": {"along a": 2.76, "along b": 2.76, "perpendicular to the ab plane": 2.83}, "birefringence_at_long_wavelengths": 0.054, "birefringence_at_589_nm": 0.069, "abbe_number": null, "onset_of_direct_absorption_at_1_per_μm_eV": 3.06, "onset_above_band_gap_eV": 0.84, "onset_of_direct_absorption_at_10_per_μm_eV": 3.72, "direct_absorption_at_589_nm_per_μm": 0, "efficiency_of_an_ideal_solar_cell_0.5_μm_thick_by_direct_absorption_percent": 2.7}, "structure": {"cell": {"a": 7.026, "b": 12.17, "c": 7.806, "beta": 107.46}, "sites": [["Tl", "2a", 0, 0, 0], ["Tl", "4g", 0, 0.3327, 0], ["Sm", "4h", 0, 0.1667, 0.5], ["Tb", "2d", 0, 0.5, 0.5], ["S", "4i", 0.2392, 0, 0.704], ["S", "8j", 0.2322, 0.3356, 0.703]], "relaxed_in": "r²SCAN+rVV10", "starting_structure": "a calculated one from the Alexandria database"}, "ground_state": {"method": "r²SCAN+rVV10", "program": "our DFT code", "energy_above_hull_meV_per_atom": 1, "magnetic_order_without_4f_moments": "none"}, "notes_on_the_results": {"notes": ["Every transition is moved up by 0.39 eV, which makes the least direct gap 2.66 eV, as in HSE06. The band gap in HSE06 is 2.21 eV, and without phonons nothing is absorbed between the two.", "The transition across r²SCAN+rVV10's least direct gap, at the zone-boundary point k = (0, 0, 0.5), is weak: its Kane energy 2|p|²/m is 0.02 eV, as a mean over polarisations. That is summed over the 2 transitions within about 0.03 eV of the lowest. The first transition at that point whose mean Kane energy is 1 eV or more lies 1.54 eV higher.", "Direct absorption that is under 1 per μm, but can still matter in a thick piece, begins at the least direct gap of 2.66 eV.", "Some polarisation reaches 1 per μm at 3.03 eV, and at 3.17 eV all of them do, a spread of 0.14 eV. The first polarisation lies perpendicular to the ab plane and the last along a, 88° apart.", "Up to 10 eV, the mean ε₂, smoothed by 0.1 eV, has peaks of 13 at 4.5 eV, 14 at 5.1 eV and 3.4 at 8.1 eV.", "The mean index rises by 0.1632 from 656 to 486 nm, for an Abbe number of 10.9, which doesn't count, since the crystal absorbs at or near those wavelengths.", "Sunlight (AM1.5G) offers 10.4 mA/cm² above the band gap of 2.21 eV, of which a film 500 nm thick on a mirror, with no reflection at its front, absorbs 1.6 by direct transitions. With only the radiative loss of a perfect absorber with that gap, a film's efficiency would be 2.7%. With so indirect a gap a real film also absorbs with a phonon's help, as silicon does, and could be far more efficient.", "Spin–orbit coupling, which is left out, narrows the least direct gap by an estimated 0.19 eV, and may move the onsets by as much."]}, "run_times": {"this_property": ["Our DFT code, HSE06 single point with band energies (12 atoms, 30 k-points, bands at 6 k-points): 92 s on 16 vCPUs (AMD EPYC).", "Our DFT code, r²SCAN+rVV10 single point with independent-particle optics (12 atoms, 4×4×4 k-mesh, 127 bands, k·p interpolation between the k-points): 2.7 min on 4 vCPUs (Intel Xeon).", "Our DFT code, r²SCAN+rVV10 single point with independent-particle optics (12 atoms, 4×4×4 k-mesh, 1 k-point for the optics, 37 empty bands): 45 s on 4 vCPUs (Intel Xeon).", "Together these used 38 vCPU-minutes."]}}